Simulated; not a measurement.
{"formula": "Sc13Ni6In", "space_group": "R-3m", "property": "optical response and colour of a metal", "method": {"name": "r²SCAN", "program": "dft", "known_error": "In our tests on 21 metals, its reflectance near 633 nm missed the measured one by 4 percentage points in the median, but by 19 to 28 in copper, TiN and AuAl₂, and in an earlier test by 38 in VN."}, "notes": ["The spectrum is that of independent particles, without local fields or spin–orbit coupling. The free electrons' damping isn't calculated, but taken as 0.1 eV. The transitions between bands are smeared by 0.1 eV, and their lifetimes, which would smooth peaks and dips, are left out.", "A reflectance is a flat surface's at normal incidence, and the colour is that of its mirror reflection in daylight. They and ε are means over polarisations. The film is free-standing and has that mean ε, and the sunlight is AM1.5G. The sphere is far smaller than the wavelength, and a value for a range is a mean over photon energy. The dip is the lowest clear local minimum from 390 to 750 nm, and its place is only rough.", "The lowest plasmon is taken as the first energy at which ε₁ rises through zero with an ε₂ under 2, or under 5 if that zero is sharp. The strongest peak of energy loss can lie far higher. Over 8 eV ε₁ often grazes zero, so the plasmon can be many eV wide, and another zero could have counted. Its energy hasn't been tested against measurement."], "values": {"unscreened_plasma_energy_of_free_electrons_eV": 1.52, "least_unscreened_plasma_energy_over_polarisations_eV": 1.16, "polarisation_of_plasmon_and_onset": "across c", "lowest_plasmon_eV": 13.09, "interband_onset_eV": null, "reflectance_percent": {"450 nm": 49, "550 nm": 53, "633 nm": 56, "650 nm": 56}, "permittivity_at_633_nm": {"ε1": -1.3, "ε2": 22}, "dip_in_reflectance": {"wavelength_nm": 420, "reflectance_percent": 46}, "interband_ε2": {"0.5 eV": 60, "0.75 eV": 37, "1 eV": 35, "1.25 eV": 30, "1.5 eV": 26, "2 eV": 21, "3 eV": 13, "5 eV": 5.6}, "plasmonic_quality_−ε1/ε2_at_633_nm": 0.06, "colour_CIELAB": {"L*": 79, "a*": 0, "b*": 6, "C*": 6}, "sunlight_absorbed_by_an_opaque_piece_percent": 44, "daylight_through_a_10_nm_film_percent": 25, "width_of_hyperbolic_range_eV": 0.0, "absorption_of_a_small_sphere_in_water_um2_per_um3": {"400 to 700 nm": 17, "700 to 1350 nm": 5.0}, "mean_interband_ε2_from_800_to_2500_nm": 35}, "structure": {"cell": {"a": 8.703, "c": 17.566}, "sites": [["Sc", "3a", 0, 0, 0], ["Sc", "18h", 0.126, 0.874, 0.2066], ["Sc", "18h", 0.1276, 0.8724, 0.6416], ["Ni", "18h", 0.1251, 0.8749, 0.8978], ["In", "3b", 0, 0, 0.5]], "relaxed_in": "r²SCAN", "starting_structure": "a guess, made by putting other elements into another crystal's structure, and relaxing or resizing it with learned potentials"}, "ground_state": {"method": "r²SCAN", "program": "dft", "energy_above_hull_meV_per_atom": 0, "magnetic_order": "none"}, "notes_on_the_results": {"notes": ["The free electrons' plasma energy is 1.52 eV (1.7 across c and 1.2 along c). The plasmon is given for light polarised across c, where the crystal conducts best. That polarisation's ε₁ first rises through zero at 0.72 eV, but with an ε₂ of 32 that is too damped to count as a plasmon. The lowest zero that is sharp, or has little loss, is the plasmon at 13.09 eV.", "For light polarised across c, the ε₂ of the transitions between bands is already over 1 at 0.3 eV, the lowest energy that is looked at, so no onset is given. A clear window, in which it stays under 1 just above the plasmon, is looked for only where the plasmon lies under 5 eV.", "At 633 nm, depending on the polarisation, it reflects 55% across c and 58% along c, a contrast of 2 points by the unrounded values.", "The absorption of a small sphere of it in water has no strong, clear peak between 0.5 and 5 eV, but rises to 86 μm² per μm³ by 5 eV. The sphere's plasmon needs ε₁ near −3.5 and a small ε₂.", "From 1.22 eV to 1.94 eV, ε₁ is negative for one polarisation and positive for another, and that is the widest of several such stretches. But to count as hyperbolic it has to be larger in size than ε₂ in both, and no such range is 0.05 eV wide. Within that stretch it comes nearest at 1.51 eV, where ε is 3.3 + 24i across c and −4.1 + 30i along c."]}, "run_times": {"this_property": ["r²SCAN single point with independent-particle optics (20 atoms, 175 k-points, 339 bands, k·p interpolation between the k-points): 70 s on 16 vCPUs (AMD EPYC)."]}}